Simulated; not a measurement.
{"formula": "AgHg2BS4", "space_group": "Pmn2_1", "property": "point defect", "of": {"defect": "La on Hg's site"}, "method": {"name": "r²SCAN supercell at one k-point, searched from several starting structures in PBEsol, corrected for its size, and set against HSE06's band edges", "program": "VASP 6.6.1, with our DFT code for the band edges and the permittivity, and pydefect 0.10.1 for the correction"}, "notes": ["Charges from +1 to −1 were calculated, in a supercell of 64 atoms whose images lie 12.1 Å apart. There, at one mean-value k-point, away from Γ, VASP relaxed eleven defect structures with PBEsol, and then, with r²SCAN, the best at each charge that the defect held. A relaxation stops, often at its first step in the second functional, once it is predicted to gain under 4 meV more in the first or 8 meV in the second, and that gain is counted. One that runs out of steps may have up to 50 meV left. The size correction (after Kumagai and Oba) uses a static permittivity of 14 to 23 by axis.", "The band edges are HSE06's, by our DFT code, 1.6 eV apart. Aligned by the mean electrostatic potential, HSE06's valence-band top lies 0.43 eV below r²SCAN's, and its conduction-band bottom 0.23 eV above r²SCAN's, whose gap is 0.98 eV with the supercell's settings. These values leave out spin–orbit coupling, which narrows the ground state's gap by 0.02 eV. Unless it is said below, a deep level stays put while those edges move, so its depth changes by that edge's shift.", "Only the nearest neighbours are listed, so longer bonds may be left out.", "The remaining notes are on the crystal's structure and ground state.", "r²SCAN puts Cu's and Ag's filled d levels too high, so such a compound's gap is typically 0.6 to 1.1 eV too narrow, and can close."], "caution": "Some of these results are doubtful; see the notes after them.", "structure": {"cell": {"a": 7.796, "b": 6.621, "c": 6.456}, "sites": [["Ag", "2a", 0, 0.148, 0], ["Hg", "4b", 0.2432, 0.2992, 0.4694], ["B", "2a", 0, 0.8108, 0.4944], ["S", "2a", 0, 0.0816, 0.6084], ["S", "2a", 0, 0.8099, 0.1947], ["S", "4b", 0.2088, 0.6784, 0.5848]], "relaxed_in": "r²SCAN", "starting_structure": "a calculated one from the Alexandria database"}, "values": {"stable_charges": null, "transition_levels": null, "formation_energy_with_fermi_level_at_valence_band_top_eV": null, "formation_energy_with_fermi_level_in_mid_gap_eV": null}, "ground_state": {"method": "r²SCAN", "program": "our DFT code", "energy_above_hull_meV_per_atom": 29, "magnetic_order": "none"}, "notes_on_the_results": {"notes": ["The defect's levels aren't settled, since at a charge of −1 the whole cell rearranged. Started from the same rearrangement, the perfect supercell gains nothing that matters in PBEsol, so the rearrangement is the defect's own, and reaches too far for this cell.", "The study goes on without counting those runs of the defect, so none of the numbers below is settled. That leaves no calculated state at a charge of −1, though one there may be stable. It may lie far lower, so any formation energy below may be far too high, and any charge beyond those that were calculated is a guess. As the Fermi level rises through the gap, the defect's charge goes from +1 to 0. (+1/0) is shallow: no deeper state of its electron was found, and a hydrogen-like model with a calculated band mass of 0.16 free-electron masses binds it by under 0.01 eV.", "At a charge of +1, it has 5 S at 2.75 to 3.28 Å, where Hg had 4 S at 2.52 to 2.63 Å, and lies 0.6 Å off the site.", "Formation energy, not settled: 1.06 eV with the Fermi level in mid-gap (0.24 eV at the valence-band top and 1.87 eV at the conduction-band bottom), under the conditions of growth that favour the defect most, with chemical potentials, counted from the elements at 0 K, of −5.89 eV for La and −0.08 eV for Hg, in equilibrium with elemental Ag, solid HgS from the Materials Project, solid AgBS₂ (structure by analogy) and solid LaBS₃ (structure by analogy). These energies put the crystal 29 meV per atom above its competing phases of other formulas, which is within the functional's error, so it is taken as level with them, which narrows the chemical potentials' range or fixes them.", "At a charge of −1 at least one starting structure didn't settle, or rearranged the whole cell, and is left out. Where La has a partly filled d or f shell, its levels are less sure, since r²SCAN misplaces such a shell.", "These further numbers aren't settled. A state at a charge of −1 isn't counted, since the whole cell rearranged. If it is counted, then by r²SCAN's own states, at +1 and −1, the uncounted state at a charge of −1 misses being stable by 0.06 eV."], "on_the_method": {"known_error": "Twenty donors' levels were 0.15 eV from measured ones on average, but the seven deeper than 0.1 eV were 0.4 off and the worst 1.4; formation energies were 0.5 eV off for Schottky and Frenkel pairs, nearly all in halides, and a like calculation of neutral oxygen vacancies was 0.8 eV off."}}, "run_times": {"this_property": ["Our DFT code, r²SCAN single point (16 atoms, 36 k-points): 16 s on 4 vCPUs (Intel Xeon 6975P-C).", "Our DFT code, HSE06 single point with band energies (16 atoms, 54 k-points, bands at 2 k-points): 3.2 min on 16 vCPUs (AMD EPYC).", "Our DFT code, r²SCAN single point with band energies (16 atoms, 64 k-points, bands at 4 k-points): 21 s on 4 vCPUs (AMD EPYC).", "Our DFT code, r²SCAN DFPT Γ-point phonons, permittivity and Born charges with their ground state (16 atoms, 72 k-points, 294-point k-mesh for the density and further k-points of its own for the field's response): 2.9 min on 16 vCPUs (AMD EPYC).", "Our DFT code, r²SCAN DFPT Γ-point phonons with their ground state (16 atoms, 256 k-points): 3.3 min on 16 vCPUs (AMD EPYC).", "pydefect, finite-size charge corrections, 16 runs: 2 to 3 s each on 4 vCPUs (AMD EPYC), summing to 45 s.", "Its runs, timed or not, include those on the perfect crystal, and any on an element, but not those behind its hull of competing phases."]}}